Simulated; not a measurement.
{"formula": "Rb", "space_group": "Im-3m", "property": "the bulk modulus, at the volume where the RPA's energy is least", "method": {"name": "the RPA on the bulk modulus, starting from the crystal as relaxed in r²SCAN", "program": "our DFT code", "by_quantity": ["bulk modulus: RPA"], "in_general": "Exact exchange plus correlation in the random-phase approximation (RPA), on r²SCAN's orbitals, at five volumes, without vibrations. The ground state's own method gives the curve's shape. Against measurements listed by Goldzak et al. (2022) and Levämäki et al. (2014), it missed on average by 2% for seven simple insulators, 4% for ten nonmagnetic transition metals and 7% for five soft metals. r²SCAN missed by 3, 8 and 6%. VASP gives the exchange and correlation energies, or our DFT code for a soft metal, and in a check the other repeats them. Our own scripts choose the cells, combine and extrapolate the runs, and fit the curve.", "caveats": ["The error is judged from the energies' scatter and their changes with the settings, and from the error of the volume, on which a modulus depends steeply. It leaves out the RPA's own error."]}, "notes": ["Our DFT code calculated the energy by the RPA, with exact exchange, on r²SCAN's orbitals, at 77.69, 85.87, 94.90, 104.88 and 115.91 Å³ per atom.", "The error is judged from the energies' scatter and their changes with the settings, and from the error of the volume, on which a modulus depends steeply. It leaves out the RPA's own error. The calculations went as far as 512 k-points."], "values": {"bulk_modulus_by_the_RPA_in_GPa": 3}, "structure": {"cell": {"a": 5.747}, "sites": [["Rb", "2a", 0, 0, 0]], "relaxed_in": "r²SCAN", "starting_structure": "a measured one from the Crystallography Open Database"}, "notes_on_the_results": {"notes": ["Bulk modulus by the RPA: 3 ± 1 GPa, at zero pressure and without vibrations. That is at 84.69 Å³ per atom, where its energy is least.", "From the same cells r²SCAN gives 3 GPa, at its own 94.90 Å³ per atom.", "At those volumes the RPA's energy lies 7, 0, 11, 36 and 73 meV per atom above the lowest of them, and r²SCAN's figures are 34, 8, 0, 8 and 28.", "r²SCAN's curve is scaled and tilted to fit the RPA's energies, which scatter about it by 0.3 meV per atom. The symmetry is kept, so nothing here tests whether the crystal is stable."], "on_the_method": {"uncertainty_of_the_calculation": {"bulk modulus": "0.39 GPa"}}}, "run_times": {"this_calculation": ["Our DFT code, r²SCAN relaxation in a fixed cell, 5 runs (1 atom, 2,048 k-points, 1 step): 3 to 7 s each on 4 vCPUs, summing to 25 s.", "Our DFT code, RPA@r²SCAN total energy at reduced cutoffs with its ground state, 7 runs (1 atom, 200 eV response cutoff): from 3.6 min (6×6×6 k-mesh, 176 empty bands) to 33 min (8×8×8 k-mesh, 176 empty bands) on 16 vCPUs, summing to 85 min.", "Our DFT code, RPA@r²SCAN total energy at reduced cutoffs with its ground state, 3 runs (1 atom, 8×8×8 k-mesh, 200 eV response cutoff): from 23 min (238 empty bands) to 97 min (263 empty bands) on 32 vCPUs (Intel Xeon), summing to 2.7 h.", "Our DFT code, r²SCAN single point, 5 runs (1 atom, 800 eV cutoff): from 13 s (21×21×21 k-mesh) to 22 s (24×24×24 k-mesh) on 4 vCPUs (Intel Xeon), summing to 81 s.", "Our DFT code, RPA@r²SCAN total energy with its ground state, 5 runs (1 atom, 6×6×6 k-mesh, 400 eV response cutoff): from 4.8 min (551 empty bands) to 23 min (609 empty bands) on 32 vCPUs, summing to 62 min.", "Together these used 143 vCPU-hours."]}}